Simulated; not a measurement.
{"formula": "Rb3K3SrI8", "space_group": "R-3m", "property": "orbital make-up of the electronic states", "method": {"name": "r²SCAN+rVV10, with Löwdin's projections of the states", "program": "our DFT code", "known_error": "In our tests on 61 crystals, our DFT code and VASP agreed within 0.05 eV on a centre and 1 point on a share nine times in ten, but another choice of orbitals often changes a share by 10 to 60% of itself, and typically moves a centre by 0.1 eV, or by 0.3 for an early metal's d and 0.7 for a metal's p."}, "notes": ["Our DFT code projects the states on free atoms' orbitals, made orthogonal by Löwdin's method, and our own script averages over energy, so counts and shares are approximate.", "A shell's centre is the mean energy of the middle 80% of its filled states, over all its element's atoms, and its marks are the means around their 10% and 90% points. Its count includes its share of the bonds, so a formally empty shell has one too.", "Energies are from the valence-band top, and states are counted down to −17 eV. A shell may have gaps between its marks, so its centre is a mean and needn't be a level. Weight in a distant band can pull a mark far out, and the centre too.", "The shares of the highest filled and the lowest empty state are means over any states that are degenerate with them. Those within 0.3 eV can differ, since a flatter band nearby can outweigh that state.", "The empty d shell of Sr is projected on for the shares, and not for the counts.", "The d shell of Sr is wide enough to take in part of the neighbours' states, so its weight in the filled states can be too high.", "These states are calculated without spin–orbit coupling, which would split I 5p and Rb 4p.", "The remaining notes are on the crystal's structure and ground state.", "The gap of a halide in r²SCAN+rVV10 is typically 25 to 35% too narrow, by our tests.", "With spin–orbit coupling a gap in r²SCAN+rVV10 is usually too narrow, so it needn't be nearer the real one than the gap without."], "caution": "Some of these results are doubtful; see the notes after them.", "values": {"filled_shells": {"Rb 4p": {"electrons_per_atom": 6.0, "centre_eV": -9.41, "lower_mark_eV": -9.6, "upper_mark_eV": -9.3}, "K 3p": {"electrons_per_atom": 6.0, "centre_eV": -12.24, "lower_mark_eV": -12.3, "upper_mark_eV": -12.2}, "I 5p": {"electrons_per_atom": 5.7, "centre_eV": -0.57, "lower_mark_eV": -1.1, "upper_mark_eV": -0.2}}, "shares_within_0.3_eV_of_the_valence_band_top_percent": {"I 5p": 98, "the rest": 1}, "shares_within_0.3_eV_of_the_conduction_band_bottom_percent": {"I 5p": 3, "Sr 4d": 1, "the rest": 97}, "shares_of_the_highest_filled_state_percent": {"I 5p": 99, "the rest": 1}, "shares_of_the_lowest_empty_state_percent": {"I 5p": 1, "the rest": 99}}, "structure": {"cell": {"a": 9.978, "c": 25.168}, "sites": [["Rb", "9d", 0.5, 0, 0.5], ["K", "9e", 0.5, 0, 0], ["Sr", "3a", 0, 0, 0], ["I", "6c", 0, 0, 0.2542], ["I", "18h", 0.1568, 0.8432, 0.0746]], "relaxed_in": "r²SCAN+rVV10", "starting_structure": "a calculated one from the Alexandria database"}, "ground_state": {"method": "r²SCAN+rVV10", "program": "our DFT code", "energy_above_hull_meV_per_atom": 13, "magnetic_order": "none"}, "notes_on_the_results": {"notes": ["The highest energy at which Rb 4p holds most of the states is −9.23 eV, and the next band begins 7.70 eV above that. The highest energy at which K 3p holds most of the states is −12.18 eV, and the next band begins 1.20 eV above that.", "The rest of the states lies in shells that aren't named, such as most elements' outer s, or in no orbital, as between the atoms. At the conduction-band bottom it is so large that the named shells are a poor description. Most metals' empty p shells aren't projected on, so their neighbours' counts and shares take in part of that weight."]}, "run_times": {"this_property": ["Our DFT code, r²SCAN+rVV10 single point with density of states, 2 runs (15 atoms, 3×3×3 k-mesh, 7×7×7 k-mesh for the density of states): 58 to 79 s each on 16 vCPUs (Intel Xeon).", "Of these, the runs added for the analysis of the shells (methods run: r²SCAN+rVV10) used 15 vCPU-minutes.", "Of these, the runs added for the analysis of the band edges (methods run: r²SCAN+rVV10) used 21 vCPU-minutes.", "A calculation may also rest on runs that weren't added for it."]}}